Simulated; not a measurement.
{"formula": "Cu2MgSiTe4", "space_group": "I-42m", "property": "surface energy and band edges", "of": {"face": "(1 1 0)", "terminations": ["Te, with 2 Cu at 0.16 Å beneath it as cut", "MgSiTe2, with Te at 2.00 Å beneath it as cut"]}, "method": {"name": "r²SCAN+rVV10 on a slab, with HSE06 for the band edges that are marked so", "program": "dft", "known_error": "We haven't tested such a face's values against measurement."}, "notes": ["The surface stress is rough: in our test on one face of a metal, it went from 0.8 to 1.9 N/m with the mesh and the thickness.", "The cut breaks 3.9 Cu–Te (2.56 Å), 2.0 Mg–Te (2.80 Å) and 2.0 Si–Te (2.54 Å) bonds per nm², for the two new faces together.", "The slab's two sides differ, so its energy and stress are their means, and any pair of numbers is in the order of the terminations.", "The slab is bare and stoichiometric. A learned potential (PET-OMat) chose its cut and starting positions, from which r²SCAN+rVV10 relaxed it, with its middle held. A reconstruction may have been missed.", "The remaining notes are on the crystal's structure and ground state.", "r²SCAN+rVV10 puts Cu's and Ag's filled d levels too high, so such a compound's gap is typically 0.6 to 1.1 eV too narrow, and can close.", "With spin–orbit coupling a gap in r²SCAN+rVV10 is usually too narrow, so it needn't be nearer the real one than the gap without."], "caution": "Some of these results are doubtful; see the notes after them.", "values": {"mean_surface_energy_J_per_m2": 0.62, "ionisation_energy_eV": null, "electron_affinity_eV": null, "mean_tensile_surface_stress_averaged_over_directions_N_per_m": 0.6, "outer_atoms_move_out_from_slab_middle_A": [{"Te": 0.29}, {"Mg": -0.78, "Si": 0.09, "Te": 0.17}]}, "structure": {"cell": {"a": 6.11, "c": 11.741}, "sites": [["Cu", "4d", 0, 0.5, 0.25], ["Mg", "2a", 0, 0, 0], ["Si", "2b", 0, 0, 0.5], ["Te", "8i", 0.232, 0.232, 0.3667]], "relaxed_in": "r²SCAN+rVV10", "starting_structure": "a calculated one, made by putting other elements into a structure from the Materials Project or the Crystallography Open Database and relaxing it with the learned potential PET-OMat", "slab": {"atoms": 40, "thickness_A": 21.6, "surface_cell": {"a": 7.29, "b": 7.29, "gamma": 107.3}}}, "ground_state": {"method": "r²SCAN+rVV10", "program": "dft", "energy_above_hull_meV_per_atom": 25, "magnetic_order": "none"}, "notes_on_the_results": {"notes": ["Once relaxed, the slab seems to have an electric field inside, which tilts its levels from one face to the other. So its levels are unreliable, and aren't given as values.", "Relaxing moves Mg atoms by up to 1.1 Å, so the values are of a face that has rearranged, and may no longer end as it was cut.", "The slab has no gap, because its faces have states of their own or charge passes between them. Moments or a larger reconstruction could open a gap and lower the energy.", "The values leave out spin–orbit coupling, which takes the crystal's gap from 1.02 to 0.87 eV, and can move both band edges.", "Another cut of this face gives 0.68 J/m²."]}, "run_times": {"this_property": ["The learned potential PET-OMat, first guess at the structure, which DFT may not use (8 atoms): 9 s on 4 vCPUs (Intel Xeon).", "The learned potential PET-OMat, screening and relaxations of candidate slabs, 3 runs (at most 128 atoms): from 53 s (1 face) to 5.1 min (13 faces) on 16 vCPUs (AMD EPYC), summing to 6.9 min.", "r²SCAN+rVV10 relaxation in a fixed cell, 2 runs (cell with vacuum, 5 steps): 14 s (24 atoms, 9 k-points) and 66 s (48 atoms, 6 k-points) on 16 vCPUs.", "r²SCAN+rVV10 single point, 4 runs: from 18 s (8 atoms, 80 k-points) to 1.9 min (24 atoms, 16 k-points, cell with vacuum) on 4 vCPUs, summing to 4.8 min.", "r²SCAN+rVV10 relaxation in a fixed cell, 9 runs (cell with vacuum): from 16 s (32 atoms, 9 k-points, 2 steps) to 1.8 min (64 atoms, 6 k-points, 5 steps) on 16 vCPUs (AMD EPYC), summing to 7.8 min.", "r²SCAN+rVV10 single point, 16 runs: from 17 s (24 atoms, 9 k-points, cell with vacuum) to 3.5 min (64 atoms, 40 k-points, cell with vacuum) on 16 vCPUs (AMD EPYC), summing to 14 min.", "r²SCAN+rVV10 single point, 6 runs: from 10 s (8 atoms, 54 k-points) to 45 s (48 atoms, 2 k-points, cell with vacuum) on 4 vCPUs (AMD EPYC), summing to 2.8 min.", "r²SCAN+rVV10 single point with band energies, 4 runs (cell with vacuum): from 30 s (32 atoms, 16 k-points, bands at 16 k-points) to 3.2 min (64 atoms, 12 k-points, bands at 17 k-points) on 16 vCPUs (AMD EPYC), summing to 7.4 min.", "r²SCAN+rVV10 single point with band energies, 2 runs (8 atoms, bands at 1 k-point): 8 s (32 k-points) and 10 s (75 k-points) on 4 vCPUs (AMD EPYC).", "HSE06 single point with band energies (8 atoms, 75 k-points, bands at 4 k-points): 23 s on 16 vCPUs (AMD EPYC).", "HSE06 single point, 5 runs (cell with vacuum): from 20 s (24 atoms, 4 k-points) to 4.9 min (48 atoms, 6 k-points) on 16 vCPUs (AMD EPYC), summing to 8.8 min.", "Together these used 13 vCPU-hours.", "These runs were for 5 cuts of its faces together."]}}